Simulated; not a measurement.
{"title": "Diffusion of Na through Ta₂N, by Ta vacancies", "series": ["Guests in Ta₂N, on the Ta site", "Na in conducting nitrides, on a metal's site"], "method": "Plane-wave PAW DFT in our DFT code, in a neutral periodic cell of the ideal crystal, of fixed size, at 0 K, with no zero-point energy or spin–orbit coupling. The learned potential PET-OMat-S 1.0 proposed starting structures, and gives none of the values. r²SCAN relaxed them with quicker settings: a 2×2×2 k-mesh, a smearing of 0.2 eV, coarser grids, larger cores for a host's late metals, and plane waves that fade out around 390 eV. r²SCAN's energies are single points at those structures, on a 6×6×6 mesh (interpolated from a coarser one) with that cutoff at 510 eV and a search for lower electronic and magnetic states, and are extrapolated from a smearing of 0.1 eV to none. PBEsol, RPBE and optB86b-vdW gave single points on the coarse mesh, with spin only where r²SCAN has moments and with those structures stretched to each one's own lattice, and take r²SCAN's correction for the mesh. Tantalum has 13 valence electrons.", "search": "The potential found 26 forms and tried 98 paths between them. r²SCAN then made 21 relaxations, screened the saddles that could matter by single points, and made 22 climbing-image elastic bands, from bent starts. No saddle's vibrations were calculated. The search allows one vacancy, within 5.5 Å of the guest, and at most one host atom on a wrong site, so it leaves out clusters of vacancies. This is diffusion through the perfect lattice, while in a real film grain boundaries are often much faster.", "definitions": "The migration barrier is the highest saddle of the lowest path found on which the guest can travel without end, over the defect's lowest form. The pair has to travel as a whole, so the vacancy must also get round the guest, or leave it and come back. A binding energy is positive where the two attract. The activation energies are the highest saddle over the lone guest on its site, with and without the cost of making the vacancy, and hold at low temperature while few guests are paired. But where a vacancy costs less than the binding energy, most guests on these sites are paired in equilibrium, so the one with equilibrium vacancies counts from the pair, and equals the migration barrier. Clusters aren't allowed for. A guest that prefers another sort of site has to pay that difference too. A removed host atom goes to a reservoir at either of two limits. Each is where the host meets that pure element (body-centred cubic Ta; N₂ gas) or, if that comes first, where the other element's vacancies cost nothing. Each method has its own limits, which are named as in r²SCAN. These are outer bounds, which ignore antisites, the host's other compounds and any that the guest would form. A relaxation volume is by how much the defect would swell the crystal at a fixed shape (which the bulk modulus also assumes), and directions are on the conventional cell's three axes.", "known_errors": "Against measurements, the main method's activation energies with equilibrium vacancies, taken at a pure element's chemical potential or midway between the two and not at these records' narrower limits, were 51% off on average (2.25 eV, and at worst 101% too high, for Mo in MoSi₂) for 10 cases in TiC, ZrC, NbC, NiAl, MoSi₂, TiSi₂, CoSi₂ and TiN, and 9 were too high. That misses our mark for the values. The other functionals erred alike. The cell's size and the search's limits explain a part. The rest, which wasn't tested, is probably that real samples are off stoichiometry, and diffuse by clusters of defects or along boundaries. So diffusion in a real film may be many decades faster. The barrier wasn't checked apart from the other terms. In tests, a final mesh 1.6 times as dense moved 9 barriers by 0.01 eV on average (0.4% of their size, and 0.03 eV at most), and 21 vacancies' formation energies by 0.03 eV on average (1.4% of their size, and 0.13 eV at most). Cells of twice the size moved 14 barriers by 0.09 eV on average (3.0% of their size, and 0.39 eV at most), and 12 vacancies' formation energies by 0.07 eV on average (2.3% of their size, and 0.29 eV at most). VASP in our DFT code's place moved 7 barriers by 0.01 eV on average (0.3% of their size, and 0.02 eV at most), and 4 vacancies' formation energies by 0.01 eV on average (0.3% of their size, and 0.02 eV at most). The search can miss a lower path or form. Of 53 routes that a test searched again, twice as hard and with other potentials, 4 ended with a saddle or a resting form over 0.1 eV lower, and 2 with one that much higher, by up to 23% of the barrier. Binding energies are less sure in proportion. The denser mesh moved 7 of them by 0.03 eV on average (9% of their size, and 0.06 eV at most), and the larger cells moved 10 by 0.04 eV (10%, and 0.14 eV at most).", "host": {"name": "Ta₂N", "structure": "ε-Fe₂N type, a hexagonal metal with half its octahedral holes filled", "space_group": "P-31m (162)", "r²SCAN lattice constants, Å": [5.29, 5.29, 4.931], "r²SCAN bulk modulus, GPa": 298, "supercell": "108 sites, at least 11.67 Å from their images", "formation energy, eV per atom": {"r²SCAN": -1.03, "PBEsol": -1.06, "RPBE": -0.78, "optB86b-vdW": -1.03}, "r²SCAN mean Bader charges, e": {"Ta": 0.93, "N": -1.86}, "r²SCAN chemical potentials, in eV from the pure elements'": {"Ta-rich": {"Ta": 0.0, "N": -3.09}, "N-rich": {"Ta": -1.54, "N": 0.0}}}, "values": {"migration barrier, eV": {"r²SCAN": 4.11, "PBEsol": 4.16, "RPBE": 3.91, "optB86b-vdW": 3.99}, "vacancy's formation energy, eV": {"against pure Ta": {"r²SCAN": 2.55, "PBEsol": 2.77, "RPBE": 2.24, "optB86b-vdW": 2.67}, "Ta-rich": {"r²SCAN": 2.55, "PBEsol": 2.77, "RPBE": 2.24, "optB86b-vdW": 2.67}, "N-rich": {"r²SCAN": 1.0, "PBEsol": 1.18, "RPBE": 1.06, "optB86b-vdW": 1.12}}, "activation energy with equilibrium vacancies, eV": {"Ta-rich": {"r²SCAN": 6.34, "PBEsol": 6.58, "RPBE": 5.82, "optB86b-vdW": 6.35}, "N-rich": {"r²SCAN": 4.79, "PBEsol": 4.99, "RPBE": 4.64, "optB86b-vdW": 4.8}}, "binding energy of the lowest pair, eV": {"r²SCAN": 0.32, "PBEsol": 0.35, "RPBE": 0.33, "optB86b-vdW": 0.31}, "activation energy at a fixed concentration of vacancies, eV": {"r²SCAN": 3.79, "PBEsol": 3.81, "RPBE": 3.58, "optB86b-vdW": 3.68}, "r²SCAN binding energy of a pair 5.26 Å apart, partly with the quicker settings, eV": 0.0, "the path's highest hop that moves the guest": {"in which": "the guest moves 2.86 Å", "its top over the lowest pair, eV": {"r²SCAN": 1.65, "PBEsol": 1.65, "RPBE": 1.53, "optB86b-vdW": 1.6}}, "directions": "That barrier is for travel within the (0 0 1) plane or any equivalent. A vacancy that goes further than 5.5 Å from the guest wasn't tried, and might open more directions at that barrier.", "migration barrier in all three dimensions (an upper bound), eV": {"r²SCAN": 4.59, "PBEsol": 4.58, "RPBE": 4.37, "optB86b-vdW": 4.43}, "agreement": "r²SCAN, PBEsol, RPBE and optB86b-vdW put the migration barrier from 3.91 to 4.16 eV, a spread of 6% of r²SCAN's value."}, "rates": {"about": "Each is log₁₀ of a rate in s⁻¹, as ν exp(−E/kT) with that functional's energy. ν is 3.4 THz, the frequency in a sine-shaped well of the limiting hop's r²SCAN height, length and mass. That leaves out the entropy and the number of equivalent hops, which can add two or more decades, and an error of 0.1 eV is 0.75 decades at 400 °C.", "one pair's passages over the highest saddle": {"100 °C": {"r²SCAN": -43.0, "PBEsol": -43.6, "RPBE": -40.3, "optB86b-vdW": -41.4}, "400 °C": {"r²SCAN": -18.3, "PBEsol": -18.6, "RPBE": -16.7, "optB86b-vdW": -17.4}, "800 °C": {"r²SCAN": -6.8, "PBEsol": -7.0, "RPBE": -5.8, "optB86b-vdW": -6.2}}}, "the lowest form, in r²SCAN": {"form": "The guest is on a site of Ta, 0.17 Å from its centre. Empty site: Ta (2.8 Å from the guest).", "guest's nearest atoms' distances, Å": {"N": [2.22, 2.25, 2.25]}, "guest's Bader charge, e": 0.78, "guest's Bader volume, Å³": 7.0, "guest's moment, μB": 0.0, "relaxation volume, Å³": -3.2, "atoms around the guest (x y z from it, Å)": "N 1.88 0.00 1.18; N -0.79 -1.57 -1.40; N -0.79 1.57 -1.40; Ta 1.00 -1.55 2.34; Ta 1.00 1.55 2.34; Ta -2.55 1.54 -0.13; Ta -2.55 -1.54 -0.13; Ta -1.64 0.00 -2.57; Ta 0.09 -3.06 -0.14; Ta 0.09 3.06 -0.15; Ta 2.73 -1.52 -0.09; Ta 2.73 1.52 -0.09; Ta 0.95 -1.55 -2.64; Ta 0.95 1.55 -2.64"}, "the highest saddle, in r²SCAN": {"on a hop in which": "an atom of Ta moves 2.95 Å", "that atom's nearest atoms' distances, Å": {"N": [2.0, 2.44, 2.59], "Ta": [2.59]}, "guest's nearest atoms' distances, Å": {"N": [2.23, 2.25, 2.28]}, "guest's Bader charge, e": 0.78, "guest's Bader volume, Å³": 6.7, "guest's moment, μB": 0.0, "relaxation volume, Å³": 1.0, "atoms around the guest (x y z from it, Å)": "N -0.90 -1.57 -1.32; N -0.84 1.62 -1.30; N 1.92 0.09 1.22; Ta 0.99 -1.41 2.40; Ta 0.17 -2.99 -0.05; Ta -1.66 0.03 -2.50; Ta 0.97 1.59 2.35; Ta -1.74 0.06 2.49; Ta -2.55 1.65 -0.03; Ta 0.92 -1.50 -2.55; Ta 2.76 -1.43 0.00; Ta 0.07 3.13 -0.06; Ta 2.72 1.61 -0.03; Ta 0.92 1.62 -2.56"}, "path": {"about": "Energies here are r²SCAN's with the quicker settings, over form A, which is the lowest with the final ones. These hops can be repeated without end, and each round advances the guest by 2.65 Å along [1 1 0] on average.", "forms": {"A": {"energy, eV": 0.0, "form": "The guest is on a site of Ta, 0.17 Å from its centre. Empty site: Ta (2.8 Å from the guest)."}, "B": {"energy, eV": 0.46, "form": "The guest is on a site of Ta, 0.1 Å from its centre. Empty site: Ta (3.0 Å from the guest)."}, "C": {"energy, eV": 0.42, "form": "The guest is on a site of Ta, 0.01 Å from its centre. Empty site: Ta (5.3 Å from the guest)."}, "D": {"energy, eV": 0.59, "form": "The guest is on a site of Ta, 0.01 Å from its centre. Empty site: Ta (4.3 Å from the guest)."}, "E": {"energy, eV": 0.44, "form": "The guest is on a site of Ta, 0.11 Å from its centre. Empty site: Ta (2.9 Å from the guest)."}}, "hops": [{"from": "A", "to": "B", "in which": "an atom of Ta moves 3.05 Å", "top, eV": 3.77}, {"from": "B", "to": "C", "in which": "an atom of Ta moves 2.95 Å", "top, eV": 4.09}, {"from": "C", "to": "D", "in which": "an atom of Ta moves 2.84 Å", "top, eV": 3.77}, {"from": "D", "to": "E", "in which": "an atom of Ta moves 2.85 Å", "top, eV": 4.01}, {"from": "E", "to": "B", "in which": "the guest moves 2.86 Å", "top, eV": 1.66}, {"from": "B", "to": "A", "in which": "an atom of Ta moves 3.05 Å", "top, eV": 3.77}]}, "run_times": ["r²SCAN relaxation of the perfect supercell, in our DFT code (108 atoms): 62 s on 16 vCPUs (AMD EPYC).", "r²SCAN single points at the full cutoff, on the fine mesh with a search for lower electronic states, and on the coarse mesh, in our DFT code, 9 runs (107 to 108 atoms): 345 to 1,573 s each on 32 vCPUs (AMD EPYC, Intel Xeon).", "single points in PBEsol, RPBE, optB86b-vdW, in our DFT code, 4 runs (107 to 108 atoms): 112 to 3,629 s each on 8 vCPUs (AMD EPYC, Intel Xeon).", "relaxations of a reference crystal or molecule in each functional, in our DFT code, 8 runs (1 to 9 atoms): 5 to 60 s each on 8 vCPUs (AMD EPYC).", "a search for forms and paths with the learned potential PET-OMat-S 1.0, which only proposes structures (107 atoms): 720 s on 8 vCPUs (AMD EPYC).", "a stretch of the search for the lowest path, which is many r²SCAN relaxations and elastic bands, in our DFT code, 5 runs (107 atoms): 9 to 3,242 s each on 16 vCPUs (AMD EPYC, Intel Xeon).", "a search for single sites' forms with the learned potential PET-OMat-S 1.0, which only proposes structures, 2 runs (107 to 108 atoms): 73 to 506 s each on 4 vCPUs (AMD EPYC).", "r²SCAN relaxations of one site, in our DFT code, 2 runs (107 to 108 atoms): 264 to 300 s each on 8 vCPUs (AMD EPYC, Intel Xeon)."]}